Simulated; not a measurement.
{"formula": "ScInSe2", "space_group": "R3m", "property": "point defect", "of": {"defect": "Sn on In's site"}, "method": {"name": "HSE06 supercell at one k-point, with the atoms held where r²SCAN+rVV10 left them after a search in PBEsol, and corrected for its size", "program": "VASP 6.6.1, with our DFT code for the band gap and the permittivities, our DFT code for the step to the valence-band top, and pydefect 0.10.1 for the correction", "known_error": "Twenty donors' levels were 0.13 eV from measured ones on average, but the eight deeper than 0.1 eV were 0.3 off and the worst 1.2; those tests had no host whose gap r²SCAN closes. Any check of this hybrid's levels against measurement, here or in the notes, used r²SCAN's step from the supercell's highest filled level to the valence-band top. None was repeated with the hybrid's own step, which is used here. That step is calculated in our DFT code, and is taken to be the same in VASP."}, "notes": ["A shallow level's depth isn't the hybrid's own, since the model takes its mass and permittivity from the study in r²SCAN."], "caution": "Some of these results are doubtful; see the notes after them.", "values": {"host_band_gap_eV": 0.4, "stable_charges": [0, -1], "transition_levels": [{"charges": "0/-1", "above_valence_band_eV": 0.0, "below_conduction_band_eV": 0.4, "kind": "shallow acceptor"}]}, "structure": {"cell": {"a": 3.869, "c": 23.192}, "sites": [["Sc", "3a", 0, 0, 0], ["In", "3a", 0, 0, 0.168], ["Se", "3a", 0, 0, 0.3999], ["Se", "3a", 0, 0, 0.6007]], "relaxed_in": "r²SCAN+rVV10", "starting_structure": "a calculated one from the Alexandria database"}, "ground_state": {"method": "r²SCAN+rVV10", "program": "our DFT code", "energy_above_hull_meV_per_atom": 46, "magnetic_order": "none"}, "notes_on_the_results": {"notes": ["Charges from +1 to −1 were calculated, in a supercell of 48 atoms whose images lie 11.2 Å apart. There, at one mean-value k-point, away from Γ, VASP relaxed eleven defect structures with PBEsol, and then, with r²SCAN+rVV10, the best at each charge that the defect held. A relaxation stops, often at its first step in the second functional, once it is predicted to gain under 4 meV more in the first or 8 meV in the second, and that gain is counted. One that runs out of steps may have up to 50 meV left. The size correction (after Kumagai and Oba) uses a static permittivity of 31 to 83 by axis. That permittivity may not be converged.", "VASP then ran HSE06 on three of the defect's structures and on the perfect cell, with the atoms held. Those are the states that were stable in r²SCAN or might become so, and the hybrid hasn't tested any other charge. The valence-band top is the perfect cell's highest level, moved by HSE06's own step from its k-point to the true top, and the gap of 0.4 eV is HSE06's by our DFT code. The step from the perfect cell's highest filled level to the valence-band top is 0.84 eV, by two HSE06 runs in our DFT code on r²SCAN+rVV10's structures: the perfect supercell at its one k-point, and the crystal's own cell on a k-mesh. Having only one k-point shifts that level, usually downwards through the exact exchange, and counting the step from it cancels that error.", "As the Fermi level rises through the gap, the defect's charge goes from 0 to −1. (0/−1) is shallow: no deeper state of its hole was found, and a hydrogen-like model with a calculated band mass of 0.23 free-electron masses binds it by under 0.01 eV. No positive state was found to be stable in the gap (though the crossing (+1/−1) lies only 0.01 eV inside the valence band).", "Counting from the valence-band top, the study from r²SCAN+rVV10's energies, in the same gap, has (0/−1) shallow, under 0.01 eV from the valence-band top by a hydrogen-like model.", "At a charge of −1, it has 4 Se at 2.99 Å, 4 In at 3.40 to 3.93 Å and 1 Sc at 4.00 Å, where In had 6 Se at 3.21 to 3.24 Å, 6 In at 3.87 Å and 1 Sc at 3.90 Å (of which 2 In are now 4.32 to 4.36 Å away and 2 Se are now 4.06 Å away), and lies 1.0 Å off the site.", "With so narrow a gap in r²SCAN the bands are far from parabolic, so the band mass is rough, and so is a shallow level's depth. Only the nearest neighbours are listed, so longer bonds may be left out.", "The remaining notes are on the crystal's structure and ground state.", "Another structure of this formula, one built by analogy with a form of TlScSe₂, in space group R-3m, lies 10 meV per atom below the crystal.", "In r²SCAN+rVV10, a gap as narrow as this crystal's is often half the real one, or less."]}, "run_times": {"this_property": ["Our DFT code, r²SCAN single point, 3 runs (4 atoms): from 7 s (100 k-points) to 36 s (2,646 k-points) on 4 vCPUs (AMD EPYC), summing to 52 s.", "Our DFT code, r²SCAN single point with band energies, 3 runs (4 atoms, 256 k-points): from 11 s (bands at 19 k-points) to 20 s (bands at 151 k-points) on 4 vCPUs (AMD EPYC), summing to 43 s.", "Our DFT code, HSE06 single point with band energies (4 atoms, 196 k-points, bands at 2 k-points): 53 s on 16 vCPUs (AMD EPYC).", "Our DFT code, r²SCAN single point with band energies (4 atoms, 256 k-points, bands at 4 k-points): 7 s on 4 vCPUs (AMD EPYC).", "Our DFT code, r²SCAN DFPT Γ-point phonons, permittivity and Born charges with their ground state (4 atoms, 256 k-points, 500-point k-mesh for the density and further k-points of its own for the field's response): 35 s on 16 vCPUs (AMD EPYC).", "Our DFT code, r²SCAN DFPT Γ-point phonons with their ground state (4 atoms, 1,323 k-points): 27 s on 16 vCPUs (AMD EPYC).", "pydefect, finite-size charge corrections, 12 runs: 2 to 3 s each on 4 vCPUs, summing to 27 s.", "Our DFT code, HSE06 single point of the perfect supercell for the step to the valence-band top (48 atoms, 1 k-point): 28 s on 16 vCPUs (Intel Xeon).", "Our DFT code, HSE06 single point with band edges for the step to the valence-band top (4 atoms, 256 k-points): 21 s on 16 vCPUs (Intel Xeon).", "Its runs, timed or not, include those on the perfect crystal, and the semilocal search for the defect's structures."]}}